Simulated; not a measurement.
{"formula": "Ba2ZnFeO6", "space_group": "Fm-3m", "property": "magnetic moments under pressure", "method": {"name": "r²SCAN+U (U = 2.5 eV on Fe), from cells of slightly less and more volume with the shape and atoms relaxed, at 0 K", "program": "dft", "known_error": "In our tests of r²SCAN on three strongly magnetic metals, the net moment's fall with pressure was within 12% of the measured one in two of them, but three times too small in YFe₂, and in 29 crystals whose d ln m/d ln V was 1 or more, another meta-GGA found no magnetic order in half, and typically differed by a factor of two in the rest."}, "notes": ["The remaining notes are on the crystal's structure and ground state.", "r²SCAN+U can choose the wrong magnetic order, or give one to a crystal that really has none."], "caution": "The crystal's structure or ground state is in some doubt; see the notes after the results.", "structure": {"cell": {"a": 7.969}, "sites": [["Ba", "8c", 0.25, 0.25, 0.25], ["Zn", "4a", 0, 0, 0], ["Fe", "4b", 0.5, 0.5, 0.5], ["O", "24e", 0.2637, 0, 0]], "relaxed_in": "r²SCAN+U (U = 2.5 eV on Fe)", "starting_structure": "a calculated one from the Alexandria database"}, "values": {"log_moment_slope_with_log_volume": 0.73, "hydrostatic_bulk_modulus_GPa": 126}, "ground_state": {"method": "r²SCAN+U", "program": "dft", "energy_above_hull_meV_per_atom": 114, "magnetic_order": "ferromagnetic"}, "notes_on_the_results": {"notes": ["With 2% less and more volume (steps of 0.02 in ln V), and the shape and atoms relaxed, in the same magnetic order, the pressure changes by +2.63 and −2.40 GPa, which is a bulk modulus of 126 GPa.", "The integral of the spin density's size, which is 0.44 μB per atom, changes by −1.46% when squeezed and by +1.45% when stretched, so d ln m/d ln V is 0.73. The net moment changes by −0.009 and +0.008 μB per formula unit.", "The remaining notes are on the crystal's structure and ground state.", "The Fe ions lie on a symmetry axis and, by a rough count from the net moment, may have their d level partly filled. Uniform strains that split it led to no clearly lower state, but no run started from a Jahn–Teller distortion that alternates from ion to ion. So r²SCAN+U could have missed a gap that needs such a distortion, or an order of the orbitals or charges.", "The crystal comes out as a metal with its U, which suits insulators: a U favours moments, and an order of charges or orbitals that would open a gap can be missed."]}, "run_times": {"this_property": ["r²SCAN+U relaxation in a fixed cell, 3 runs (10 atoms, 9×9×9 k-mesh, spin-polarised, 3 steps): 13 to 20 s each on 16 vCPUs (Intel Xeon), summing to 49 s."]}}